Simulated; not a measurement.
{"formula": "Co", "space_group": "P6_3/mmc", "property": "phonon-limited electrical resistivity", "method": {"name": "Harmonic phonons and their coupling to each spin's electrons by linear response in PBEsol, without spin–orbit coupling, and then the Boltzmann equation with the spins held in the ground state's order, whose result our own script scales to the converged plasma energies", "program": "dft", "known_error": "It leaves out magnons and disorder of the spins, and in our tests it gave 0.24 to 0.79 times the measured resistivities of seven magnets that are ordered at 300 K, and Fe's current a polarisation of 21%, against 77% measured in a film (arXiv:2412.20531)."}, "notes": ["The mesh of phonons stands for a supercell 12 Å wide.", "The resistivity that is given without an axis is the inverse of the conductivity's mean over directions, any mean free path is a mean too, and each plasma energy a root mean square.", "Magnons and disorder of the spins are left out. They add to the resistivity and mix the two spins' currents, the more so the nearer the ordering temperature is, which isn't calculated here.", "A magnet's phonons are interpolated plainly, with no correction from the mesh for the Fermi surface, which can put λ a fifth or more off.", "These numbers are for spins that are held in order, which can itself make directions differ. If the real crystal orders only below 300 K, or not at all, then at 300 K its current isn't polarised, and any disordered moments may scatter more than the phonons do.", "It's in PBEsol since the DFT code's linear response in r²SCAN doesn't take magnets.", "The remaining notes are on the crystal's structure and ground state.", "A real form can lie above another if it is made at high pressure or temperature. DFT can also misrank two forms, as r²SCAN puts rutile above anatase, and hcp Co above bcc.", "r²SCAN can give a metal moments that are too large, or that the real one lacks, and can choose the wrong order."], "caution": "Some of these results are doubtful; see the notes after them.", "values": {"resistivity_300K_microohm_cm": 2.6, "resistivity_by_axis_300K_microohm_cm": {"a": 2.4, "c": 3.1}, "current_weighted_mean_free_path_300K_nm": 57, "currents_spin_polarisation_towards_the_majority_percent": 85, "largest_size_of_that_polarisation_along_any_direction_percent": 89, "carriers_by_spin": {"majority": {"plasma_energy_eV": 4.9, "states_at_fermi_level_per_eV_per_atom": 0.16, "electron_phonon_coupling_lambda": 0.067, "transport_electron_phonon_coupling": 0.065}, "minority": {"plasma_energy_eV": 4.1, "states_at_fermi_level_per_eV_per_atom": 0.67, "electron_phonon_coupling_lambda": 0.54, "transport_electron_phonon_coupling": 0.58}}}, "measured": ["The measured resistivity is 6 μΩ cm, at 300 K, on a well-annealed bulk sample (quoted by Bakonyi et al., arXiv:1611.02432, 2016).", "A measured resistivity includes scattering by defects, and in a magnet by spins.", "Measured: resistivity 5.6 μΩ cm (298 K).", "Measured: resistivity 5.5 μΩ cm (hexagonal, in the basal plane, 298 K).", "Measured: resistivity 10.28 μΩ cm (hcp, single crystal, along c, 298 K).", "Measured: resistivity 10.3 μΩ cm (along c, 300 K).", "Measured: resistivity 6.34 μΩ cm (293 K).", "Measured: resistivity 5.544 μΩ cm (hcp, single crystal, in the basal plane, 298 K)."], "structure": {"cell": {"a": 2.471, "c": 4.018}, "sites": [["Co", "2c", "1/3", "2/3", 0.25]], "relaxed_in": "r²SCAN", "starting_structure": "a measured one from the Crystallography Open Database"}, "ground_state": {"method": "r²SCAN", "program": "dft", "energy_above_hull_meV_per_atom": 34, "magnetic_order": "ferromagnetic"}, "notes_on_the_results": {"notes": ["The values aren't for the structure given, but for the one to which it relaxes again in PBEsol, where its volume is 2.4% smaller. The moments within its atoms' spheres are 13% smaller than the ground state's, and its net moment is 1.57 μB per formula unit, against the ground state's 1.75.", "The current is shared between the spins by Ziman's formula, as if only phonons scattered, and no collision flipped a spin. Its polarisation is then +85% in the mean over directions, and runs from +78% to +89% with the direction.", "Any mean free path isn't scaled to the converged plasma energies, and its convergence wasn't checked. With an eighth of the points on the mesh for the Fermi surface, the resistivity differs by up to 3%. For any spin that carries much of the current, the full mesh's density of states is within 3% of the converged one. The phonons' own mesh wasn't refined. The phonons were calculated directly at none of the wavevectors that would double the primitive cell, so an instability there could be missed.", "The remaining notes are on the crystal's structure and ground state.", "The crystal lies 34 meV per atom above another structure of this formula, one from the Materials Project in space group Im-3m."]}, "run_times": {"this_property": ["PBEsol single point (2 atoms, 486 k-points, spin-polarised): 1 s on 4 vCPUs (AMD EPYC).", "PBEsol relaxation, 2 runs (2 atoms, spin-polarised, 5 steps): 26 s (5,200 k-points) and 27 s (12,393 k-points) on 4 vCPUs (AMD EPYC).", "PBEsol DFPT electron–phonon coupling with its ground state and Boltzmann resistivity (2 atoms, 2,025 k-points, 75-point q-mesh, 38,400-point fine k- and q-mesh, spin-polarised): 12 min on 16 vCPUs (Intel Xeon).", "Together these used 3.1 vCPU-hours."]}}